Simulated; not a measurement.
{"formula": "Bi2Te2Se", "space_group": "R-3m", "property": "point defect", "of": {"defect": "N on Te's site"}, "method": {"name": "r²SCAN+rVV10 supercell at one k-point, searched from several starting structures in PBEsol, corrected for its size, and set against HSE06's band edges", "program": "VASP 6.6.1, with our DFT code for the band edges and the permittivity, and pydefect 0.10.1 for the correction", "known_error": "Twenty-four acceptors' levels were 0.26 eV from measured ones on average, and mostly too deep; formation energies were 0.5 eV off for Schottky and Frenkel pairs, nearly all in halides, and a like calculation of neutral oxygen vacancies was 0.8 eV off."}, "notes": ["Charges from +1 to −1 were calculated, in a supercell of 50 atoms whose images lie 11.4 Å apart. There, at one mean-value k-point, away from Γ, VASP relaxed seven defect structures with PBEsol, and then, with r²SCAN+rVV10, the best at each charge that the defect held. A relaxation stops, often at its first step in the second functional, once it is predicted to gain under 4 meV more in the first or 8 meV in the second, and that gain is counted. One that runs out of steps may have up to 50 meV left. The size correction (after Kumagai and Oba) uses a static permittivity of 18 to 83 by axis.", "N₂ is taken as no richer than at 1000 K and 1 bar, and all else is at 0 K.", "Only the nearest neighbours are listed, so longer bonds may be left out.", "The remaining notes are on the crystal's structure and ground state.", "The ground state's two gaps alone don't show whether spin–orbit coupling has inverted the bands.", "Without spin–orbit coupling, the gap in r²SCAN+rVV10 of a compound of Pb, Bi or Po can be far wider than the real one, as it is in PbTe and Bi₂Te₃.", "With spin–orbit coupling a gap in r²SCAN+rVV10 is usually too narrow, unless the bands are inverted, so it needn't be nearer the real one than the gap without."], "caution": "Some of these results are doubtful; see the notes after them.", "structure": {"cell": {"a": 4.303, "c": 30.935}, "sites": [["Bi", "6c", 0, 0, 0.3931], ["Te", "6c", 0, 0, 0.2168], ["Se", "3a", 0, 0, 0]], "relaxed_in": "r²SCAN+rVV10", "starting_structure": "a calculated one from the Materials Project"}, "values": {"host_band_gap_eV": 0.71, "stable_charges": [0, -1], "transition_levels": [{"charges": "0/-1", "above_valence_band_eV": 0.0, "below_conduction_band_eV": 0.7, "kind": "shallow acceptor"}], "formation_energy_with_fermi_level_at_valence_band_top_eV": {"0": 3.42, "-1": 3.42}, "formation_energy_with_fermi_level_in_mid_gap_eV": 3.06, "growth_for_these_energies": {"favours_the_defect": "most", "chemical_potentials_from_elements_at_0_K_eV": {"N": -1.03, "Te": -0.5}, "in_equilibrium_with": ["elemental Bi", "N₂ gas at 1000 K and 1 bar", "solid Bi₂Se₃ from the Materials Project"]}}, "ground_state": {"method": "r²SCAN+rVV10", "program": "our DFT code", "energy_above_hull_meV_per_atom": 0, "magnetic_order": "none"}, "notes_on_the_results": {"notes": ["Aligned by the mean electrostatic potential, HSE06's valence-band top lies 0.15 eV below r²SCAN+rVV10's, and its conduction-band bottom 0.04 eV above r²SCAN+rVV10's, whose gap is 0.51 eV with the supercell's settings. These values leave out spin–orbit coupling, which narrows the ground state's gap by 0.31 eV. Unless it is said below, a deep level stays put while those edges move, so its depth changes by that edge's shift.", "The level (0/−1) is shallow: no deeper state of its hole was found by a search that began in PBEsol, and a hydrogen-like model with a calculated band mass of 0.25 free-electron masses binds it by under 0.01 eV.", "At a charge of −1, it has 3 Bi at 2.24 Å, where Te had 3 Bi at 3.04 Å, and lies 1.0 Å off the site.", "With the Fermi level at the valence-band top, the formation energy is 5.08 eV at a charge of +1. By these runs that charge is never stable, and in a larger cell the defect may not keep it."]}, "run_times": {"this_property": ["Our DFT code, r²SCAN single point, 2 runs (5 atoms): 3 s (64 k-points) and 4 s (338 k-points) on 4 vCPUs (AMD EPYC).", "Our DFT code, r²SCAN single point with band energies, 3 runs (5 atoms): from 6 s (147 k-points, bands at 3 k-points) to 7 s (147 k-points, bands at 88 k-points) on 4 vCPUs (AMD EPYC), summing to 19 s.", "Our DFT code, HSE06 single point with band energies (5 atoms, 100 k-points, bands at 4 k-points): 6.5 min on 16 vCPUs (AMD EPYC).", "Our DFT code, r²SCAN DFPT Γ-point phonons, permittivity and Born charges with their ground state (5 atoms, 338 k-points, further k-points of its own for the field's response): 79 s on 16 vCPUs (AMD EPYC).", "pydefect, finite-size charge corrections, 6 runs: 3 s each on 4 vCPUs (AMD EPYC), summing to 18 s.", "Its runs, timed or not, include those on the perfect crystal, and any on an element, but not those behind its hull of competing phases."]}}